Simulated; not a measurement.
{"formula": "IrSn", "space_group": "P6/mmm", "property": "optical response and colour of a metal", "method": {"name": "r²SCAN", "program": "dft", "known_error": "In our tests on 21 metals, its reflectance near 633 nm missed the measured one by 4 percentage points in the median, but by 19 to 28 in copper, TiN and AuAl₂, and in an earlier test by 38 in VN."}, "notes": ["The spectrum is that of independent particles, without local fields or spin–orbit coupling. The free electrons' damping isn't calculated, but taken as 0.1 eV. The transitions between bands are smeared by 0.1 eV, and their lifetimes, which would smooth peaks and dips, are left out.", "A reflectance is a flat surface's at normal incidence, and the colour is that of its mirror reflection in daylight. They and ε are means over polarisations. The film is free-standing and has that mean ε, and the sunlight is AM1.5G. The sphere is far smaller than the wavelength, and a value for a range is a mean over photon energy.", "The lowest plasmon is taken as the first energy at which ε₁ rises through zero with an ε₂ under 2, or under 5 if that zero is sharp. The strongest peak of energy loss can lie far higher. Over 8 eV ε₁ often grazes zero, so the plasmon can be many eV wide, and another zero could have counted. Its energy hasn't been tested against measurement."], "caution": "Some of these results are doubtful; see the notes after them.", "structure": {"cell": {"a": 5.62, "c": 4.342}, "sites": [["Ir", "3f", 0.5, 0, 0], ["Sn", "1a", 0, 0, 0], ["Sn", "2d", "1/3", "2/3", 0.5]], "relaxed_in": "r²SCAN", "starting_structure": "a guess, made by putting other elements into another crystal's structure, and relaxing or resizing it with learned potentials"}, "values": {"unscreened_plasma_energy_of_free_electrons_eV": 5.64, "least_unscreened_plasma_energy_over_polarisations_eV": 2.59, "polarisation_of_plasmon_and_onset": "along c", "lowest_plasmon_eV": 13.79, "interband_onset_eV": null, "reflectance_percent": {"450 nm": 47, "550 nm": 58, "633 nm": 59, "650 nm": 59}, "permittivity_at_633_nm": {"ε1": 11, "ε2": 11}, "interband_ε2": {"0.5 eV": 8.4, "0.75 eV": 9.7, "1 eV": 9.2, "1.25 eV": 8.7, "1.5 eV": 7.5, "2 eV": 11, "3 eV": 14, "5 eV": 11}, "colour_CIELAB": {"L*": 80, "a*": -1, "b*": 10, "C*": 10}, "sunlight_absorbed_by_an_opaque_piece_percent": 45, "daylight_through_a_10_nm_film_percent": 26, "width_of_hyperbolic_range_eV": 1.28, "absorption_of_a_small_sphere_in_water_um2_per_um3": {"400 to 700 nm": 16, "700 to 1350 nm": 2.5}, "mean_interband_ε2_from_800_to_2500_nm": 9.0}, "ground_state": {"method": "r²SCAN", "program": "dft", "energy_above_hull_meV_per_atom": 78, "magnetic_order": "none"}, "notes_on_the_results": {"notes": ["The free electrons' plasma energy is 5.64 eV (2.6 across c and 9.1 along c). The plasmon is given for light polarised along c, where the crystal conducts best. That polarisation's ε₁ first rises through zero at 3.73 eV, but with an ε₂ of 6.3 that is too damped to count as a plasmon. The lowest zero that is sharp, or has little loss, is the plasmon at 13.79 eV.", "Up to 8 eV, the mean ε₂ of the transitions between bands has local peaks of 11 at 0.7 eV, 19 at 2.3 eV and 12 at 4.6 eV. For light polarised along c, the ε₂ of the transitions between bands is already over 1 at 0.3 eV, the lowest energy that is looked at, so no onset is given. A clear window, in which it stays under 1 just above the plasmon, is looked for only where the plasmon lies under 5 eV.", "At 633 nm, by axis, ε is 23 + 14i across c and −14 + 5.3i along c. Depending on the polarisation, it reflects 47% across c and 84% along c, a contrast of 37 points.", "The absorption of a small sphere of it in water has no strong, clear peak between 0.5 and 5 eV, but rises to 43 μm² per μm³ by 5 eV. The sphere's plasmon needs ε₁ near −3.5 and a small ε₂.", "From 0.87 eV to 2.15 eV the crystal is hyperbolic: ε₁ is negative for one polarisation and positive for another, and in both larger in size than ε₂. The loss matters least at 1.68 eV, where ε is 19 + 7.0i across c and −23 + 7.3i along c. Its lower end is set by the positive ε₁, and just beyond it ε is 10 + 10i across c. Its upper end is set by the positive ε₁, and just beyond it ε is 22 + 22i across c.", "Its free electrons move almost only along one direction. Such a metal often opens a gap by a Peierls distortion, which needs a larger cell or less symmetry than the relaxation allows.", "The remaining notes are on the crystal's structure and ground state.", "The crystal lies 78 meV per atom above another structure of this formula, a measured one (COD 1522618) in space group P6_3/mmc."]}, "run_times": {"this_property": ["r²SCAN single point with independent-particle optics (6 atoms, 640 k-points, 99 bands, k·p interpolation between the k-points): 42 s on 4 vCPUs (Intel Xeon)."]}}